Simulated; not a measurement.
{"formula": "LaFe3(BO3)4", "space_group": "R32", "property": "surface energy and band edges", "of": {"face": "(1 0 -1 1)", "terminations": ["O, with O at 0.12 Å and Fe at 0.53 Å beneath it as cut", "O, with O at 0.70 Å and B at 0.90 Å beneath it as cut"]}, "method": {"name": "r²SCAN+U (U = 2.5 eV on Fe) on a slab, with HSE06 for the band edges that are marked so", "program": "dft", "known_error": "Magnets with a gap are untested, and on ten faces of other crystals ionisation energies were on average 0.8 eV too low in r²SCAN and 0.4 eV off in HSE06, and up to 1.7 and 1.1 too low. No slab in those tests had a U."}, "notes": ["The slab was started in the crystal's magnetic order, and no other was tried at the face.", "The band edges are the crystal's own, and leave out the face's states in the gap, which either side may hold.", "The moments are sizes, for each element's outermost atoms, however deep those lie. Each is within a sphere whose radius is about 0.4 of its atom's shortest bond, so a change in that bond at the face changes the value by that alone.", "The cut breaks 8.2 Fe–O (1.96 to 2.07 Å) and 2.7 La–O (2.44 Å) bonds per nm², for the two new faces together.", "The slab's two sides differ, so its energy and stress are their means, and any pair of numbers is in the order of the terminations.", "With a U, the d or f electrons at a face may have several states, and no other was sought.", "The slab is bare and stoichiometric. A learned potential (PET-OMat) chose its cut and starting positions, from which r²SCAN+U relaxed it, with its middle held. A reconstruction may have been missed.", "The remaining notes are on the crystal's structure and ground state.", "In our tests on oxides, the gap in r²SCAN with a U missed measured ones by 0.5 eV on average, and was about as often too wide as too narrow.", "r²SCAN+U can choose the wrong magnetic order, or give one to a crystal that really has none."], "caution": "Some of these results are doubtful; see the notes after them.", "values": {"mean_surface_energy_J_per_m2": 0.81, "ionisation_energy_eV": [7.27, 6.72], "electron_affinity_eV": [4.66, 4.11], "ionisation_energy_hse06_eV": [8.09, 7.52], "electron_affinity_hse06_eV": [4.39, 3.83], "filled_surface_states_above_valence_top_eV": 0.6, "empty_surface_states_below_conduction_bottom_eV": 0.22, "mean_tensile_surface_stress_averaged_over_directions_N_per_m": 2.0, "outer_atoms_move_out_from_slab_middle_A": [{"O": -0.17}, {"O": -0.06}], "moment_within_spheres_of_topmost_atoms_μB": [{"Fe": 3.87}, {"Fe": 3.93}], "their_moment_within_spheres_in_the_crystal_μB": [{"Fe": 4.03}, {"Fe": 4.03}]}, "structure": {"cell": {"a": 9.643, "c": 7.686}, "sites": [["La", "3a", 0, 0, 0], ["Fe", "9d", 0.5507, 0, 0], ["B", "3b", 0, 0, 0.5], ["B", "9e", 0.4458, 0, 0.5], ["O", "9e", 0.5891, 0, 0.5], ["O", "9e", 0.8565, 0, 0.5], ["O", "18f", 0.026, 0.2163, 0.1879]], "relaxed_in": "r²SCAN+U (U = 2.5 eV on Fe)", "starting_structure": "a measured one from the Crystallography Open Database", "slab": {"atoms": 120, "thickness_A": 17.0, "surface_cell": {"a": 7.57, "b": 9.64, "gamma": 90.0}}}, "ground_state": {"method": "r²SCAN+U", "program": "dft", "energy_above_hull_meV_per_atom": 15, "magnetic_order": "antiferromagnetic"}, "notes_on_the_results": {"notes": ["The surface stress isn't converged with thickness: a thinner slab gives 2.4 N/m."]}, "run_times": {"this_property": ["The learned potential PET-OMat, first guess at the structure, which DFT may not use (40 atoms): 11 s on 4 vCPUs (AMD EPYC).", "The learned potential PET-OMat, screening and relaxations of candidate slabs, 5 runs: from 9 s (at most 96 atoms) to 13 min (at most 200 atoms, 8 faces) on 16 vCPUs, summing to 28 min.", "r²SCAN+U single point, 18 runs (spin-polarised): from 13 s (40 atoms, 45 k-points) to 8.4 min (320 atoms, 4 k-points, cell with vacuum) on 16 vCPUs, summing to 43 min.", "r²SCAN+U relaxation in a fixed cell, 6 runs (spin-polarised, cell with vacuum): from 62 s (120 atoms, 4 k-points, 7 steps) to 16 min (200 atoms, 4 k-points, 9 steps) on 16 vCPUs, summing to 32 min.", "r²SCAN+U relaxation in a fixed cell, 2 runs (320 atoms, 4 k-points, spin-polarised, cell with vacuum): 6.0 min (6 steps) and 6.2 min (7 steps) on 32 vCPUs (AMD EPYC).", "r²SCAN+U single point with band energies, 4 runs (spin-polarised): from 10 s (40 atoms, 3×3×3 k-mesh, bands at 1 k-point) to 17 min (320 atoms, 4 k-points, bands at 14 k-points, cell with vacuum) on 16 vCPUs, summing to 39 min.", "r²SCAN+U single point with band energies (320 atoms, 4 k-points, bands at 14 k-points, spin-polarised, cell with vacuum): 35 min on 32 vCPUs (Intel Xeon).", "HSE06 single point with band energies (40 atoms, 3×3×3 k-mesh, bands at 2 k-points, spin-polarised): 92 s on 16 vCPUs (Intel Xeon).", "HSE06 single point, 4 runs (spin-polarised, cell with vacuum): from 1.8 min (80 atoms, 4 k-points) to 4.8 min (120 atoms, 2 k-points) on 16 vCPUs, summing to 13 min.", "Together these used 67 vCPU-hours.", "These runs were for 4 cuts of its faces together."]}}